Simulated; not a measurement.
{"formula": "Ti2Zn2GaAl", "space_group": "P-6m2", "property": "electric field gradients and quadrupole couplings", "method": {"name": "r²SCAN", "program": "dft", "known_error": "In our tests on 74 crystals, 83 quadrupole couplings of various elements lay typically 10% from the measured ones, and within 25% four times in five, though small ones can be far off."}, "notes": ["The gradients are for atoms at rest. Vzz is the tensor's principal value of largest size. A coupling is the size of eQVzz/h, for the isotope's tabulated quadrupole moment Q (Stone, IAEA, INDC(NDS)-0833, 2021). A site's number counts its element's sites in the structure's order."], "caution": "Some of these results are doubtful; see the notes after them.", "values": {"sites": {"Ti": {"Vzz_1e21_V_per_m2": -6.72, "asymmetry": 0.0, "isotope": "49Ti", "quadrupole_coupling_size_MHz": 40.1, "highest_NQR_line_MHz": 8.6}, "Zn1": {"Vzz_1e21_V_per_m2": 4.25, "asymmetry": 0.0, "isotope": "67Zn", "quadrupole_coupling_size_MHz": 12.5, "highest_NQR_line_MHz": 3.76}, "Zn2": {"Vzz_1e21_V_per_m2": 1.18, "asymmetry": 0.0, "isotope": "67Zn", "quadrupole_coupling_size_MHz": 3.48, "highest_NQR_line_MHz": 1.04}, "Ga": {"Vzz_1e21_V_per_m2": 5.39, "asymmetry": 0.0, "isotope": "69Ga", "quadrupole_coupling_size_MHz": 22.3, "highest_NQR_line_MHz": 11.2}, "Al": {"Vzz_1e21_V_per_m2": 2.1, "asymmetry": 0.0, "Vzz_axis": "along c", "isotope": "27Al", "quadrupole_coupling_size_MHz": 7.45, "highest_NQR_line_MHz": 2.23}}}, "structure": {"cell": {"a": 4.231, "c": 5.879}, "sites": [["Ti", "2g", 0, 0, 0.2473], ["Zn", "1c", "1/3", "2/3", 0], ["Zn", "1f", "2/3", "1/3", 0.5], ["Ga", "1d", "1/3", "2/3", 0.5], ["Al", "1e", "2/3", "1/3", 0]], "relaxed_in": "r²SCAN", "starting_structure": "a calculated one from the Open Quantum Materials Database"}, "ground_state": {"method": "r²SCAN", "program": "dft", "energy_above_hull_meV_per_atom": 43, "magnetic_order": "none"}, "notes_on_the_results": {"notes": ["By Löwdin's projections, Al's p orbital along the axis of Vzz holds 0.98 electrons, and the two across it 1.04 each on average. These counts move charge from anions to cations, so they compare only between sites with like neighbours, and to about 0.03 electron. In our tests an imbalance of under 0.2 electron followed the gradient poorly.", "At Ti, Zn1, Zn2 and Ga, a coarser mesh of k-points may change the gradient by up to a quarter, or by 0.04 × 10²¹ V/m² where it is small."]}, "run_times": {"this_property": ["r²SCAN single point with electric field gradients, 2 runs (6 atoms): 22 s (2,475 k-points) and 43 s (5,054 k-points) on 4 vCPUs (AMD EPYC).", "r²SCAN single point (6 atoms, 1,296 k-points): 19 s on 4 vCPUs (AMD EPYC).", "Together these used 5.6 vCPU-minutes."]}}